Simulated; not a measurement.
{"formula": "KCrF3", "space_group": "P4/mmm", "property": "Bader charges", "method": {"name": "r²SCAN+U (U = 1 eV on Cr), with Bader's analysis of the density", "program": "our DFT code", "known_error": "In our tests on over 100 crystals, our DFT code's and VASP's mean charges of an element differed by 0.01 e in the median, and by about 0.3 e at most, in perchlorates, where our DFT code's match a calculation with all the electrons."}, "notes": ["Sites are numbered by element in the order of the structure's list, and are given only where an element's atoms differ by 0.05 e or more.", "A Bader charge is not an oxidation state: in a salt it's usually smaller, and in an alloy it also counts how the atoms share the space.", "Our own script averages the atoms' charges, and gives any maximum of the density on a bond between two like atoms of a non-metal or metalloid to those atoms.", "The remaining notes are on the crystal's structure and ground state.", "A measured crystal that otherwise matches it is reported with a distortion to a lower symmetry, which the calculated one lacks.", "In our tests on five chlorides and bromides, the gap in r²SCAN with a U was up to 1.5 eV too narrow. We have tested no fluoride, whose gap may be several eV too narrow.", "r²SCAN+U can choose the wrong magnetic order, or give one to a crystal that really has none."], "caution": "The crystal's structure or ground state is in some doubt; see the notes after the results.", "structure": {"cell": {"a": 3.988, "c": 4.566}, "sites": [["K", "1a", 0, 0, 0], ["Cr", "1d", 0.5, 0.5, 0.5], ["F", "1c", 0.5, 0.5, 0], ["F", "2e", 0, 0.5, 0.5]], "relaxed_in": "r²SCAN+U (U = 1 eV on Cr)", "starting_structure": "a calculated one from the Materials Project"}, "values": {"mean_charges_e": {"K": 0.9, "Cr": 1.6, "F": -0.83}, "charges_of_unlike_sites_e": {"F1": -0.87, "F2": -0.81}, "mean_basin_volumes_Å3": {"K": 18.9, "Cr": 9.9, "F": 14.6}}, "ground_state": {"method": "r²SCAN+U", "program": "our DFT code", "energy_above_hull_meV_per_atom": 76, "magnetic_order": "antiferromagnetic"}, "notes_on_the_results": {"notes": ["The remaining notes are on the crystal's structure and ground state.", "Another structure of this formula, a measured one (COD 4124106) in space group C2/m, lies 33 meV per atom below the crystal.", "The lowest calculated mixture of competing phases rests on the fitted energy of Cr, with which that metal's compounds are usually off by 0.1 eV for each of its atoms, and seldom by over 0.3. Alloys and other metal-rich compounds of Cr are left out in r²SCAN+U, and one of them might lower the mixture.", "In rougher runs, whose k-points may differ, another magnetic order lies only 1.5 meV per Cr above the one that is given, and has a gap in r²SCAN+U that is about 0.4 eV narrower."]}, "run_times": {"this_property": ["Our DFT code, r²SCAN+U single point with Bader charges (10 atoms, 576 k-points, spin-polarised): 49 s on 4 vCPUs (AMD EPYC)."]}}